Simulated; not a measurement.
{"formula": "Ta4W3Cr", "space_group": "P4/mmm", "property": "Bader charges", "method": {"name": "r²SCAN, with Bader's analysis of the density", "program": "our DFT code", "known_error": "In our tests on over 100 crystals, our DFT code's and VASP's mean charges of an element differed by 0.01 e in the median, and by about 0.3 e at most, in perchlorates, where our DFT code's match a calculation with all the electrons."}, "notes": ["Sites are numbered by element in the order of the structure's list, and are given only where an element's atoms differ by 0.05 e or more.", "A Bader charge is not an oxidation state: in a salt it's usually smaller, and in an alloy it also counts how the atoms share the space.", "Our own script averages the atoms' charges, and gives any maximum of the density on a bond between two like atoms of a non-metal or metalloid to those atoms.", "Electrons between the atoms, as in an electride, count as an atom's unless the density has a maximum there.", "The values leave out spin–orbit coupling.", "The remaining notes are on the crystal's structure and ground state.", "r²SCAN puts the magnetic metals Cr, Fe and Co too low in energy beside many of their compounds, so one that has been made can seem unstable, most of all where that element is among its competing phases.", "r²SCAN can give a metal moments that are too large, or that the real one lacks, and can choose the wrong order."], "structure": {"cell": {"a": 3.199, "c": 12.789}, "sites": [["Ta", "2g", 0, 0, 0.1273], ["Ta", "2g", 0, 0, 0.381], ["W", "1c", 0.5, 0.5, 0], ["W", "2h", 0.5, 0.5, 0.2544], ["Cr", "1d", 0.5, 0.5, 0.5]], "relaxed_in": "r²SCAN", "starting_structure": "a calculated one from the Alexandria database"}, "values": {"mean_charges_e": {"Ta": 0.6, "W": -0.73, "Cr": -0.22}, "charges_of_unlike_sites_e": {"Ta1": 0.69, "Ta2": 0.52, "W1": -0.69, "W2": -0.75}, "mean_basin_volumes_Å3": {"Ta": 15.1, "W": 18.8, "Cr": 13.8}}, "ground_state": {"method": "r²SCAN", "program": "our DFT code", "energy_above_hull_meV_per_atom": 46, "magnetic_order": "ferromagnetic"}, "run_times": {"this_property": ["Our DFT code, r²SCAN single point with Bader charges (8 atoms, 1,024 k-points, spin-polarised): 44 s on 16 vCPUs (AMD EPYC)."]}}